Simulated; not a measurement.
{"formula": "Ga2SbP", "space_group": "I-42d", "property": "point defect", "of": {"defect": "P on Sb's site"}, "method": {"name": "r²SCAN supercell at one k-point, searched from several starting structures in PBEsol, corrected for its size, and set against HSE06's band edges", "program": "VASP 6.6.1, with our DFT code for the band edges and the permittivity, and pydefect 0.10.1 for the correction"}, "notes": ["An electron that might trap itself beside it wasn't sought. Only the nearest neighbours are listed, so longer bonds may be left out.", "The remaining notes are on the crystal's structure and ground state.", "The gap in r²SCAN is typically 20 to 30% too narrow, by our tests.", "With spin–orbit coupling a gap in r²SCAN is usually too narrow, so it needn't be nearer the real one than the gap without."], "caution": "Some of these results are doubtful; see the notes after them.", "values": {"host_band_gap_eV": 1.6, "stable_charges": [0], "transition_levels": [], "formation_energy_with_fermi_level_at_valence_band_top_eV": {"0": 0.18, "-2": 4.38}, "formation_energy_with_fermi_level_in_mid_gap_eV": 0.18, "growth_for_these_energies": {"favours_the_defect": "most", "chemical_potentials_from_elements_at_0_K_eV": {"P": -0.58, "Sb": 0.0}, "in_equilibrium_with": ["the phases into which the crystal would decompose, in its place", "solid GaP from the Materials Project", "solid GaSb from the Materials Project"]}}, "structure": {"cell": {"a": 5.795, "c": 11.494}, "sites": [["Ga", "8d", 0.2872, 0.25, 0.125], ["Sb", "4a", 0, 0, 0], ["P", "4b", 0, 0, 0.5]], "relaxed_in": "r²SCAN", "starting_structure": "a calculated one from the Alexandria database"}, "ground_state": {"method": "r²SCAN", "program": "our DFT code", "energy_above_hull_meV_per_atom": 37, "magnetic_order": "none"}, "notes_on_the_results": {"notes": ["Charges from +2 to −2 were calculated, in a supercell of 48 atoms whose images lie 10.8 Å apart. There, at one mean-value k-point, away from Γ, VASP relaxed 18 defect structures with PBEsol, and then, with r²SCAN, the best at each charge that the defect held. A relaxation stops, often at its first step in the second functional, once it is predicted to gain under 4 meV more in the first or 8 meV in the second, and that gain is counted. One that runs out of steps may have up to 50 meV left. The size correction (after Kumagai and Oba) uses a static permittivity of 14.0.", "Aligned by the mean electrostatic potential, HSE06's valence-band top lies 0.19 eV below r²SCAN's, and its conduction-band bottom 0.19 eV above r²SCAN's, whose gap is 1.21 eV with the supercell's settings. These values leave out spin–orbit coupling, which narrows the ground state's gap by 0.10 eV. Unless it is said below, a deep level stays put while those edges move, so its depth changes by that edge's shift.", "The defect is neutral at every Fermi level, with no level in the gap. No negative state was found to be stable in the gap (though the crossing (0/−2) lies only 0.50 eV inside the conduction band).", "At a charge of 0, it has 4 Ga at 2.44 Å, where Sb had 4 Ga at 2.63 Å.", "These energies put the crystal 37 meV per atom above its competing phases of other formulas, so it is taken as level with them, which narrows the chemical potentials' range or fixes them.", "With the Fermi level at the valence-band top, the formation energy is 2.29 eV at a charge of +2. By these runs that charge is never stable, and in a larger cell the defect may not keep it."], "on_the_method": {"known_error": "This sort of defect wasn't checked systematically, but donors' levels deeper than 0.1 eV were 0.4 eV from measured ones on average, and anion vacancies' 0.6 eV; formation energies were 0.5 eV off for Schottky and Frenkel pairs, nearly all in halides, and a like calculation of neutral oxygen vacancies was 0.8 eV off."}}, "run_times": {"this_property": ["Our DFT code, r²SCAN single point (8 atoms, 75 k-points): 10 s on 4 vCPUs (Intel Xeon Platinum 8259CL).", "Our DFT code, HSE06 single point with band energies (8 atoms, 75 k-points, bands at 3 k-points): 62 s on 16 vCPUs (Intel Xeon).", "Our DFT code, r²SCAN single point with band energies (8 atoms, 5×5×5 k-mesh, bands at 4 k-points): 13 s on 4 vCPUs (Intel Xeon Platinum 8259CL).", "Our DFT code, r²SCAN DFPT Γ-point phonons, permittivity and Born charges with their ground state (8 atoms, 147 k-points, 9×9×9 k-mesh for the density and further k-points of its own for the field's response): 66 s on 16 vCPUs (AMD EPYC).", "pydefect, finite-size charge corrections, 15 runs: 2 to 3 s each on 4 vCPUs, summing to 37 s.", "Its runs, timed or not, include those on the perfect crystal, and any on an element, but not those behind its hull of competing phases."]}}